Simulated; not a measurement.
{"formula": "Ni2GeO4", "space_group": "Fd-3m", "property": "effective masses", "method": {"name": "r²SCAN+U without spin–orbit coupling or phonons, as the bare bands' conductivity masses, averaged over each edge's carriers at 300 K", "program": "The DFT code and BoltzTraP2 26.3.1", "known_error": "We have no test on magnets, whose masses depend strongly on the functional and the U."}, "notes": ["The distance to the next band is the least at one k-point, among the states within 0.1 eV of the edge.", "The masses are averaged over magnetic domains.", "The moments are held in their order, which a real crystal may have lost at 300 K. Another order, even of nearly the same energy, can halve or double a heavy mass.", "These masses can depend strongly on the U, and with the same U two codes differed by a quarter in one of our tests. Real carriers in such a crystal may hop as small polarons, which are left out.", "The remaining notes are on the crystal's structure and ground state.", "In our tests on oxides of divalent Mn or Ni, the gap in r²SCAN with a U was mostly too narrow, by up to 1.8 eV.", "r²SCAN+U can choose the wrong magnetic order, or give one to a crystal that really has none."], "caution": "The crystal's structure or ground state is in some doubt; see the notes after the results.", "values": {"electron_mass_mₑ": 0.35, "electron_density_of_states_mass_mₑ": 0.34, "effective_density_of_conduction_states_at_300_K_per_cm3": 5e+18, "distance_to_the_next_conduction_band_of_its_spin_eV": 0.82, "hole_mass_mₑ": 2.9, "hole_density_of_states_mass_mₑ": 4.2, "effective_density_of_valence_states_at_300_K_per_cm3": 2.1e+20, "distance_to_the_next_valence_band_of_its_spin_eV": 0.03}, "structure": {"origin_choice": 2, "cell": {"a": 8.239}, "sites": [["Ni", "16c", 0, 0, 0], ["Ge", "8b", 0.375, 0.375, 0.375], ["O", "32e", 0.2503, 0.2503, 0.2503]], "relaxed_in": "r²SCAN+U (U = 2.4 eV on Ni)", "starting_structure": "a calculated one from the Materials Project"}, "ground_state": {"method": "r²SCAN+U", "program": "dft", "energy_above_hull_meV_per_atom": 0, "magnetic_order": "antiferromagnetic"}, "notes_on_the_results": {"notes": ["The magnetic cell is twice as large as the crystal's primitive cell. That folds the bands, so the next band can be the same one, brought from another wavevector.", "The remaining notes are on the crystal's structure and ground state.", "Learned potentials relaxed some other structures of this formula and put them higher, and DFT didn't calculate them, so one may still be lower."]}, "run_times": {"this_property": ["r²SCAN+U single point with band energies, 7 runs (28 atoms, 216 k-points, spin-polarised): from 81 s (bands at 5 k-points) to 8.7 min (bands at 320 k-points) on 16 vCPUs, summing to 32 min.", "BoltzTraP2, band interpolation and Boltzmann transport (28 atoms, 12 bands, 438 irreducible k-points): 23 s on 4 vCPUs (AMD EPYC).", "Together these used 8.5 vCPU-hours."]}}